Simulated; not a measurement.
{"formula": "Ru2TaGe", "space_group": "I4/mmm", "property": "plasma frequency and Fermi velocity", "method": {"name": "r²SCAN", "program": "The DFT code and BoltzTraP2 26.3.1", "known_error": "In our tests on 28 metals, its plasma frequencies missed the measured ones by 13% in the median and were mostly too high, most of all in the magnets Fe and FeSn, at 1.7 and 2.6 times the measured."}, "notes": ["BoltzTraP2 interpolated the bands from 301 irreducible k-points. The sums over the Fermi surface are at 300 K, without spin–orbit coupling. The plasma frequency is Drude's, unscreened. All electrons are taken to have one mean free path λ, which isn't calculated. Correlations that make electrons heavier are left out."], "structure": {"cell": {"a": 4.149, "c": 6.809}, "sites": [["Ru", "4d", 0, 0.5, 0.25], ["Ta", "2a", 0, 0, 0], ["Ge", "2b", 0, 0, 0.5]], "relaxed_in": "r²SCAN", "starting_structure": "a calculated one from the Open Quantum Materials Database"}, "values": {"plasma_frequency_eV": 4.33, "rms_fermi_velocity_1e5_m_per_s": 5.63, "resistivity_times_mean_free_path_1e-16_ohm_m2": 15.0, "lowest_plasma_frequency_eV": 2.11, "highest_plasma_frequency_eV": 6.88, "resistivity_times_mean_free_path_along_best_axis_1e-16_ohm_m2": 5.91, "resistivity_times_mean_free_path_along_worst_axis_1e-16_ohm_m2": 63.7}, "ground_state": {"method": "r²SCAN", "program": "dft", "energy_above_hull_meV_per_atom": 33, "magnetic_order": "none"}, "notes_on_the_results": {"notes": ["The plasma frequency is 2.11 eV in the ab plane and 6.88 along c, with a root mean square of 4.33. On their own k-mesh, these sums have 0.33 states per eV and atom at the Fermi level.", "The resistivity times λ is 63.7 × 10⁻¹⁶ Ω m² in the ab plane and 5.91 along c, with a harmonic mean of 15.0."]}, "run_times": {"this_property": ["r²SCAN single point with band energies, 3 runs (4 atoms, 800 k-points): from 7 s (bands at 126 k-points) to 11 s (bands at 320 k-points) on 4 vCPUs (AMD EPYC), summing to 27 s.", "BoltzTraP2, band interpolation and Boltzmann transport, 2 runs (4 atoms, 5 bands): 6 s (126 irreducible k-points) and 6 s (301 irreducible k-points) on 4 vCPUs (AMD EPYC).", "Together these used 2.6 vCPU-minutes."]}}